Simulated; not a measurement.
{"formula": "TiS2", "space_group": "P6_3mc", "property": "phonon spectrum", "method": {"name": "harmonic phonons by finite displacements in r²SCAN+rVV10", "program": "Our DFT code for the forces and phonopy 4.13 for the interpolation, with our own scripts for the force constants and sums", "known_error": "In our tests of r²SCAN, 11 of 136 crystals with a measured structure had an imaginary mode, and in 7 crystals whose lowest mode was at 20i to 73i cm⁻¹, VASP's lay within 9 cm⁻¹ of it."}, "notes": ["The force constants are from frozen waves at 4 distinct wavevectors, on a superlattice that is at least 6 Å across. The softest waves were calculated again with more k-points.", "The band gap in r²SCAN+rVV10 is too small for Born charges, so the LO–TO splitting is left out near Γ, and the top of each band of modes may be too low. So may the highest frequency, and any gap between the bands may be too wide or not be real.", "The zone's boundary is listed only where a wave doubles the cell.", "The dispersion's lines are in the reciprocal axes of the conventional cell, and run from Γ up to the wave that doubles the primitive cell. A point with * is interpolated, which is least sure for the lowest branches, and can make a real mode imaginary. On a superlattice under 10 Å across, a low mode with * can be off by half or more, as one was in our test of HfVGe. Without the LO–TO splitting, its longitudinal modes may be too low at ζ = 0, and any interpolated point is less sure.", "A negative frequency is an imaginary one."], "caution": "Some of these results are doubtful; see the notes after them.", "values": {"has_imaginary_modes": true, "most_imaginary_frequency_cm-1": -41, "most_imaginary_at": "M", "highest_frequency_cm-1": 400, "optical_frequencies_at_gamma_cm-1": [28, 28, 66, 135, 135, 136, 136, 247, 247, 248, 248, 333, 341, 379, 400], "frequencies_at_zone_boundary_cm-1": {"M": [-41, -39, 92, 93, 184, 187, 204, 208, 242, 245, 280, 284, 288, 290, 336, 337, 374, 381], "L": [-40, -40, 92, 92, 186, 186, 206, 206, 244, 244, 282, 282, 289, 289, 337, 337, 378, 378], "A": [20, 20, 20, 20, 46, 46, 136, 136, 136, 136, 248, 248, 248, 248, 337, 337, 396, 396]}, "dispersion_cm-1": {"(ζ, 0, 0)": {"ζ = 0": [0, 0, 0, 28, 28, 66, 135, 135, 136, 136, 247, 247, 248, 248, 333, 341, 379, 400], "ζ = 1/8*": [45, 65, 69, 77, 114, 115, 139, 142, 172, 174, 239, 241, 255, 256, 330, 338, 366, 386], "ζ = 1/4*": [70, 77, 78, 94, 172, 175, 188, 193, 224, 226, 236, 238, 276, 277, 327, 336, 343, 356], "ζ = 3/8*": [24, 35, 91, 99, 188, 191, 206, 212, 230, 233, 271, 275, 296, 299, 321, 323, 360, 368], "ζ = 1/2": [-41, -39, 92, 93, 184, 187, 204, 208, 242, 245, 280, 284, 288, 290, 336, 337, 374, 381]}, "(ζ, ζ, 0)": {"ζ = 0": [0, 0, 0, 28, 28, 66, 135, 135, 136, 136, 247, 247, 248, 248, 333, 341, 379, 400], "ζ = 1/6*": [66, 77, 107, 113, 191, 195, 195, 197, 230, 230, 253, 255, 276, 277, 327, 333, 339, 340], "ζ = 1/4*": [84, 88, 139, 141, 192, 196, 242, 243, 244, 245, 284, 285, 291, 291, 308, 311, 340, 345], "ζ = 1/3*": [93, 93, 177, 178, 178, 183, 273, 273, 273, 273, 273, 273, 276, 276, 318, 322, 322, 323], "ζ = 1/2": [-41, -39, 92, 93, 184, 187, 204, 208, 242, 245, 280, 284, 288, 290, 336, 337, 374, 381]}, "(0, 0, ζ)": {"ζ = 0": [0, 0, 0, 28, 28, 66, 135, 135, 136, 136, 247, 247, 248, 248, 333, 341, 379, 400], "ζ = 1/8*": [6, 6, 13, 27, 27, 65, 135, 135, 136, 136, 247, 247, 248, 248, 334, 341, 381, 400], "ζ = 1/4*": [11, 11, 25, 26, 26, 61, 135, 135, 136, 136, 247, 247, 248, 248, 335, 340, 385, 400], "ζ = 3/8*": [16, 16, 23, 23, 36, 54, 136, 136, 136, 136, 247, 247, 248, 248, 336, 339, 391, 399], "ζ = 1/2": [20, 20, 20, 20, 46, 46, 136, 136, 136, 136, 248, 248, 248, 248, 337, 337, 396, 396]}}, "density_of_states": {"bin_width_cm-1": 20, "percent_of_modes": [0, 1, 2, 6, 8, 3, 2, 3, 2, 10, 6, 8, 8, 7, 12, 4, 8, 6, 4, 1], "percent_imaginary": 0.5}, "mean_frequency_cm-1": null, "zero_point_energy_meV_per_atom": null, "vibrational_entropy_J_per_K_mol_atoms": null, "isochoric_heat_capacity_J_per_K_mol_atoms": null}, "structure": {"cell": {"a": 3.411, "c": 11.697}, "sites": [["Ti", "2b", "1/3", "2/3", 0], ["S", "2a", 0, 0, 0.1205], ["S", "2b", "1/3", "2/3", 0.3801]], "relaxed_in": "r²SCAN+rVV10", "starting_structure": "a calculated one from the Open Quantum Materials Database"}, "ground_state": {"method": "r²SCAN+rVV10", "program": "our DFT code", "energy_above_hull_meV_per_atom": 6, "magnetic_order": "none"}, "notes_on_the_results": {"notes": ["With so small a gap the electrons are smeared by 0.15 eV, as a metal's are, which can put some of them across it.", "There are imaginary modes at 2 of the 4 wavevectors that were calculated. The lowest calculated mode is 41i cm⁻¹ at M. It has 89% of its kinetic energy on Ti and 11% on S, and moves the atoms mostly perpendicular to c. Ti moves furthest. So the crystal would distort at 0 K, unless zero-point motion prevents it. Heat can make such a structure stable, which harmonic phonons can't show.", "The sums over the modes don't count as values, since they need every mode to be real. With every imaginary mode, which is 0.5% of all, taken as a real one of the same size, the sums over the zone give a mean frequency of 224 cm⁻¹, a zero-point energy of 41.6 meV per atom, and at 298 K an entropy of 27.6 and a heat capacity of 22.4 J/(K·mol of atoms). The lowest gap in the spectrum runs from 299 to 308 cm⁻¹.", "The remaining notes are on the crystal's structure and ground state.", "The crystal lies 6 meV per atom above another structure of this formula, one from the Materials Project in space group P-3m1.", "In r²SCAN+rVV10, a gap as narrow as this crystal's is often half the real one, or less."]}, "run_times": {"this_property": ["Our DFT code, r²SCAN+rVV10 single point (6 atoms, 1,536 k-points): 20 s on 4 vCPUs (AMD EPYC).", "Our DFT code, r²SCAN+rVV10 single point, 39 runs: from 13 s (6 atoms, 3,872 k-points) to 2.1 min (12 atoms, 1,936 k-points) on 16 vCPUs (AMD EPYC), summing to 41 min.", "phonopy, phonon spectrum and thermal properties from given force constants (6 atoms): 2 s on 4 vCPUs (AMD EPYC).", "phonopy, phonon density of states from given force constants (6 atoms): 1 s on 4 vCPUs (AMD EPYC).", "phonopy, phonon dispersion from given force constants (6 atoms): 1 s on 4 vCPUs (AMD EPYC).", "Together these used 11 vCPU-hours."]}}